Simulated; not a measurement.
{"formula": "CrSn3Se6", "space_group": "R3", "property": "electric field gradients and quadrupole couplings", "method": {"name": "r²SCAN+rVV10", "program": "dft", "known_error": "In our tests on 74 crystals, none a known magnet or with a U, 83 quadrupole couplings lay typically 10% from the measured ones, but small ones can be far off, and in four salts with nearly degenerate d orbitals Fe's Mössbauer splittings were mostly 1.6 to 3 times too large."}, "notes": ["The gradients are for atoms at rest. Vzz is the tensor's principal value of largest size. A coupling is the size of eQVzz/h, for the isotope's tabulated quadrupole moment Q (Stone, IAEA, INDC(NDS)-0833, 2021). A site's number counts its element's sites in the structure's order.", "Spin–orbit coupling is left out, which can move the gradients at and beside Sn. In our tests it moved some heavy elements' by next to nothing, and Bi's in Bi₂Se₃ by over half.", "The gradients are those of the magnetic state, whose order, uneven filling of the orbitals or slight distortion can give a site a gradient or an asymmetry that the structure's symmetry forbids. Where it makes a site's atoms differ, the largest is given. An NQR line leaves out the hyperfine field of that order, which would split it.", "The remaining notes are on the crystal's structure and ground state.", "Without a U, r²SCAN+rVV10 can turn an insulating sulfide or selenide with moments into a metal, as r²SCAN did GaV₄S₈ in our tests, though most such metals had no gap in HSE06 either.", "r²SCAN+rVV10 can give a metal moments that are too large, or that the real one lacks, and can choose the wrong order."], "caution": "Some of these results are doubtful; see the notes after them.", "values": {"sites": {"Cr": {"Vzz_1e21_V_per_m2": -0.7, "asymmetry": 0.0, "Vzz_axis": "along c", "isotope": "53Cr", "quadrupole_coupling_size_MHz": 2.54, "highest_NQR_line_MHz": 1.27}, "Sn1": {"Vzz_1e21_V_per_m2": 3.48, "asymmetry": 0.0}, "Sn2": {"Vzz_1e21_V_per_m2": 1.7, "asymmetry": 0.0}, "Sn3": {"Vzz_1e21_V_per_m2": 1.07, "asymmetry": 0.0}, "Se1": {"Vzz_1e21_V_per_m2": -12.2, "asymmetry": 0.82}, "Se2": {"Vzz_1e21_V_per_m2": -13.5, "asymmetry": 0.99}}}, "structure": {"cell": {"a": 6.834, "c": 18.906}, "sites": [["Cr", "3a", 0, 0, 0], ["Sn", "3a", 0, 0, 0.2023], ["Sn", "3a", 0, 0, 0.4791], ["Sn", "3a", 0, 0, 0.6781], ["Se", "9b", 0.0493, 0.3426, 0.5908], ["Se", "9b", 0.0557, 0.6889, 0.7507]], "relaxed_in": "r²SCAN+rVV10", "starting_structure": "a calculated one from the Alexandria database"}, "ground_state": {"method": "r²SCAN+rVV10", "program": "dft", "energy_above_hull_meV_per_atom": 105, "magnetic_order": "ferromagnetic"}, "notes_on_the_results": {"notes": ["By Löwdin's projections, Cr's d orbitals hold 4.78 electrons, and dxy + dx²−y² − (dxz + dyz)/2 − dz² is −0.02, with z along the axis of Vzz. These counts move charge from anions to cations, so they compare only between sites with like neighbours, and to about 0.03 electron. A positive imbalance makes Vzz more positive, but uneven p orbitals, which aren't counted, often outweigh it.", "At Sn1, Sn2, Sn3, Se1 and Se2, a coarser mesh of k-points may change the gradient by up to a quarter, or by 0.04 × 10²¹ V/m² where it is small.", "Where the asymmetry is near 1, Vzz's sign and axis say little."]}, "run_times": {"this_property": ["r²SCAN+rVV10 single point with electric field gradients, 2 runs (10 atoms, spin-polarised): 2.4 min (800 k-points) and 4.4 min (12×12×12 k-mesh) on 16 vCPUs (AMD EPYC).", "r²SCAN+rVV10 single point (10 atoms, 8×8×8 k-mesh, spin-polarised): 86 s on 16 vCPUs (AMD EPYC).", "Together these used 2.2 vCPU-hours."]}}